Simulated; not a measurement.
{"series": "Permittivity and gap: rutile TiO₂, as a (111) film strained towards the lattice of RuO₂", "what_changes": "the share of the misfit", "about": "These values are gathered from the members' own records, and the series may have further members that aren't given here. A pair of members is compared in the methods that have both. The methods disagree on it if two put it in opposite orders, each by more than any stated margin, and it's otherwise too close to tell if one is within that margin. Signs are counted likewise. A percentage is null where the mean size is within the margin. Agreement between methods doesn't show that they're right.", "quantities": [{"quantity": "1000 over the static permittivity normal to the film", "methods_and_checks": ["DFT in VASP at 0 K, in small ordered cells, from structures that the learned potential PET-MAD proposed. Each functional has its own relaxations. A ferroelectric cell's permittivity is that of one frozen domain. So a dopant or strain that makes it more polar can lower it here, and yet raise it at room temperature, by bringing the Curie point nearer. No such permittivity has a check against measurements. Of the checks against measurements that bear on such cells, r²SCAN+rVV10 passed 1 and missed 3, as the members' records say. Undoped rutile TiO₂ is much too soft here. Its permittivity in r²SCAN+rVV10 is about 270 along a and 440 along c, against a measured 90 and 167 at room temperature, and 115 and 251 at 4 K (Samara and Peercy). So it probably turns polar too readily with strain or dopants. In PBEsol even the stress-free crystal distorts, by its vibration at (½, ½, ¼), which the real one doesn't."], "members": [{"member": "0%", "note": "Its own record lists a doubt.", "r²SCAN+rVV10": 2.8, "PBEsol": 1.7, "LDA": 3.7}, {"member": "25%", "note": "Its own record lists a doubt.", "r²SCAN+rVV10": 3.0, "PBEsol": 2.2, "LDA": 3.4}, {"member": "50%", "note": "Its own record lists a doubt.", "r²SCAN+rVV10": 3.4, "PBEsol": 2.6, "LDA": 3.2}, {"member": "100%", "note": "In PBEsol a direction is too flat to resolve, so the value may be as low as 0. Its own record lists a doubt.", "r²SCAN+rVV10": 4.0, "PBEsol": 2.0, "LDA": 3.4}], "agreement": {"margin": 0.3, "all methods": {"on_each_member's_sign": {"agree": 4, "disagree": 0}, "on_each_pair's_order": {"agree": 0, "disagree": 2, "too_close_to_tell": 4}}, "PBEsol against r²SCAN+rVV10": {"on_each_member's_sign": {"agree": 4, "disagree": 0}, "on_each_pair's_order": {"agree": 2, "disagree": 1, "too_close_to_tell": 3}, "mean_difference": -1.17, "mean_absolute_difference_as_percent_of_the_mean_size": 35.6, "mean_absolute_difference_in_changes_between_members_as_percent_of_their_mean_size": 97.5}, "LDA against r²SCAN+rVV10": {"on_each_member's_sign": {"agree": 4, "disagree": 0}, "on_each_pair's_order": {"agree": 0, "disagree": 1, "too_close_to_tell": 5}, "mean_difference": 0.125, "mean_absolute_difference_as_percent_of_the_mean_size": 15.9, "mean_absolute_difference_in_changes_between_members_as_percent_of_their_mean_size": 127.5}}}, {"quantity": "1000 over the mean static permittivity", "methods_and_checks": ["DFT in VASP at 0 K, in small ordered cells, from structures that the learned potential PET-MAD proposed. Each functional has its own relaxations. A ferroelectric cell's permittivity is that of one frozen domain. So a dopant or strain that makes it more polar can lower it here, and yet raise it at room temperature, by bringing the Curie point nearer. No such permittivity has a check against measurements. Of the checks against measurements that bear on such cells, r²SCAN+rVV10 passed 1 and missed 3, as the members' records say. Undoped rutile TiO₂ is much too soft here. Its permittivity in r²SCAN+rVV10 is about 270 along a and 440 along c, against a measured 90 and 167 at room temperature, and 115 and 251 at 4 K (Samara and Peercy). So it probably turns polar too readily with strain or dopants. In PBEsol even the stress-free crystal distorts, by its vibration at (½, ½, ¼), which the real one doesn't."], "members": [{"member": "0%", "note": "Its own record lists a doubt.", "r²SCAN+rVV10": 3.1, "PBEsol": 2.1, "LDA": 4.1}, {"member": "25%", "note": "Its own record lists a doubt.", "r²SCAN+rVV10": 3.5, "PBEsol": 2.8, "LDA": 4.0}, {"member": "50%", "note": "Its own record lists a doubt.", "r²SCAN+rVV10": 4.0, "PBEsol": 3.3, "LDA": 3.7}, {"member": "100%", "note": "In PBEsol a direction is too flat to resolve, so the value may be as low as 0. Its own record lists a doubt.", "r²SCAN+rVV10": 4.8, "PBEsol": 2.7, "LDA": 4.0}], "agreement": {"margin": 0.3, "all methods": {"on_each_member's_sign": {"agree": 4, "disagree": 0}, "on_each_pair's_order": {"agree": 0, "disagree": 2, "too_close_to_tell": 4}}, "PBEsol against r²SCAN+rVV10": {"on_each_member's_sign": {"agree": 4, "disagree": 0}, "on_each_pair's_order": {"agree": 4, "disagree": 1, "too_close_to_tell": 1}, "mean_difference": -1.12, "mean_absolute_difference_as_percent_of_the_mean_size": 29.2, "mean_absolute_difference_in_changes_between_members_as_percent_of_their_mean_size": 80.4}, "LDA against r²SCAN+rVV10": {"on_each_member's_sign": {"agree": 4, "disagree": 0}, "on_each_pair's_order": {"agree": 0, "disagree": 1, "too_close_to_tell": 5}, "mean_difference": 0.1, "mean_absolute_difference_as_percent_of_the_mean_size": 16.9, "mean_absolute_difference_in_changes_between_members_as_percent_of_their_mean_size": 110.7}}}, {"quantity": "the permittivity between fields of ±1 MV/cm normal to the film", "methods_and_checks": ["DFT in VASP at 0 K, in small ordered cells, from structures that the learned potential PET-MAD proposed. Each functional has its own relaxations. Of the checks against measurements that bear on such cells, r²SCAN+rVV10 passed none and missed 1, as the members' records say."], "members": [{"member": "0%", "note": "Its own record lists a doubt.", "r²SCAN+rVV10": 254.0, "PBEsol": 335.0, "LDA": 220.0}, {"member": "25%", "note": "Its own record lists a doubt.", "r²SCAN+rVV10": 262.0, "PBEsol": 338.0, "LDA": 227.0}, {"member": "50%", "note": "Its own record lists a doubt.", "r²SCAN+rVV10": 282.0, "PBEsol": 352.0, "LDA": 245.0}, {"member": "100%", "note": "Its own record lists a doubt.", "r²SCAN+rVV10": 342.0, "PBEsol": 402.0, "LDA": 316.0}], "agreement": {"margin": 9.5, "all methods": {"on_each_member's_sign": {"agree": 4, "disagree": 0}, "on_each_pair's_order": {"agree": 5, "disagree": 0, "too_close_to_tell": 1}}, "PBEsol against r²SCAN+rVV10": {"on_each_member's_sign": {"agree": 4, "disagree": 0}, "on_each_pair's_order": {"agree": 5, "disagree": 0, "too_close_to_tell": 1}, "mean_difference": 71.8, "mean_absolute_difference_as_percent_of_the_mean_size": 25.2, "mean_absolute_difference_in_changes_between_members_as_percent_of_their_mean_size": 24.3}, "LDA against r²SCAN+rVV10": {"on_each_member's_sign": {"agree": 4, "disagree": 0}, "on_each_pair's_order": {"agree": 5, "disagree": 0, "too_close_to_tell": 1}, "mean_difference": -33.0, "mean_absolute_difference_as_percent_of_the_mean_size": 11.6, "mean_absolute_difference_in_changes_between_members_as_percent_of_their_mean_size": 12.0}}}, {"quantity": "the gap, in eV", "methods_and_checks": ["DFT in VASP at 0 K, in small ordered cells, from structures that the learned potential PET-MAD proposed. Each functional has its own relaxations, but for the hybrids and any G₀W₀, which are on the r²SCAN+rVV10 structures. Of the checks against measurements that bear on such cells, HSE06 passed 1 and missed none, as the members' records say."], "members": [{"member": "0%", "note": "Its own record lists a doubt.", "r²SCAN+rVV10": 2.21, "PBEsol": 1.87, "LDA": 1.84, "HSE06": 3.4, "dielectric-dependent hybrid": 3.0}, {"member": "25%", "note": "Its own record lists a doubt.", "r²SCAN+rVV10": 2.21, "PBEsol": 1.87, "LDA": 1.84, "HSE06": 3.41, "dielectric-dependent hybrid": 3.01}, {"member": "50%", "note": "Its own record lists a doubt.", "r²SCAN+rVV10": 2.23, "PBEsol": 1.88, "LDA": 1.84, "HSE06": 3.43, "dielectric-dependent hybrid": 3.03}, {"member": "100%", "note": "Its own record lists a doubt.", "r²SCAN+rVV10": 2.26, "PBEsol": 1.91, "LDA": 1.86, "HSE06": 3.47, "dielectric-dependent hybrid": 3.08}], "agreement": {"margin": 0.02, "all methods": {"on_each_member's_sign": {"agree": 4, "disagree": 0}, "on_each_pair's_order": {"agree": 0, "disagree": 0, "too_close_to_tell": 6}}, "PBEsol against r²SCAN+rVV10": {"on_each_member's_sign": {"agree": 4, "disagree": 0}, "on_each_pair's_order": {"agree": 3, "disagree": 0, "too_close_to_tell": 3}, "mean_difference": -0.345, "mean_absolute_difference_as_percent_of_the_mean_size": 15.5, "mean_absolute_difference_in_changes_between_members_as_percent_of_their_mean_size": 23.5}, "LDA against r²SCAN+rVV10": {"on_each_member's_sign": {"agree": 4, "disagree": 0}, "on_each_pair's_order": {"agree": 0, "disagree": 0, "too_close_to_tell": 6}, "mean_difference": -0.382, "mean_absolute_difference_as_percent_of_the_mean_size": 17.2, "mean_absolute_difference_in_changes_between_members_as_percent_of_their_mean_size": 64.7}, "HSE06 against r²SCAN+rVV10": {"on_each_member's_sign": {"agree": 4, "disagree": 0}, "on_each_pair's_order": {"agree": 3, "disagree": 0, "too_close_to_tell": 3}, "mean_difference": 1.2, "mean_absolute_difference_as_percent_of_the_mean_size": 53.9, "mean_absolute_difference_in_changes_between_members_as_percent_of_their_mean_size": 35.3}, "dielectric-dependent hybrid against r²SCAN+rVV10": {"on_each_member's_sign": {"agree": 4, "disagree": 0}, "on_each_pair's_order": {"agree": 3, "disagree": 0, "too_close_to_tell": 3}, "mean_difference": 0.802, "mean_absolute_difference_as_percent_of_the_mean_size": 36.0, "mean_absolute_difference_in_changes_between_members_as_percent_of_their_mean_size": 52.9}}}]}